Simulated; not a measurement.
{"formula": "LaCo2Si2", "space_group": "P4/nmm", "property": "Bader charges", "method": {"name": "r²SCAN, with Bader's analysis of the density", "program": "our DFT code", "known_error": "In our tests on over 100 crystals, our DFT code's and VASP's mean charges of an element differed by 0.01 e in the median, and by about 0.3 e at most, in perchlorates, where our DFT code's match a calculation with all the electrons."}, "notes": ["Sites are numbered by element in the order of the structure's list, and are given only where an element's atoms differ by 0.05 e or more.", "A Bader charge is not an oxidation state: in a salt it's usually smaller, and in an alloy it also counts how the atoms share the space.", "Our own script averages the atoms' charges, and gives any maximum of the density on a bond between two like atoms of a non-metal or metalloid to those atoms.", "Electrons between the atoms, as in an electride, count as an atom's unless the density has a maximum there.", "The remaining notes are on the crystal's structure and ground state.", "r²SCAN puts the magnetic metals Cr, Fe and Co too low in energy beside many of their compounds, so one that has been made can seem unstable, most of all where that element is among its competing phases."], "caution": "The crystal's structure or ground state is in some doubt; see the notes after the results.", "values": {"mean_charges_e": {"La": 1.49, "Co": -0.6, "Si": -0.15}, "charges_of_unlike_sites_e": {"Co1": -0.48, "Co2": -0.71, "Si1": -0.05, "Si2": -0.24}, "mean_basin_volumes_Å3": {"La": 19.4, "Co": 14.4, "Si": 15.4}}, "structure": {"origin_choice": 2, "cell": {"a": 4.008, "c": 9.828}, "sites": [["La", "2c", 0.25, 0.25, 0.2547], ["Co", "2a", 0.75, 0.25, 0], ["Co", "2c", 0.25, 0.25, 0.626], ["Si", "2b", 0.75, 0.25, 0.5], ["Si", "2c", 0.25, 0.25, 0.8811]], "relaxed_in": "r²SCAN", "starting_structure": "a calculated one from the Alexandria database"}, "ground_state": {"method": "r²SCAN", "program": "our DFT code", "energy_above_hull_meV_per_atom": 94, "magnetic_order": "antiferromagnetic"}, "notes_on_the_results": {"notes": ["The remaining notes are on the crystal's structure and ground state.", "The crystal lies 94 meV per atom above another structure of this formula, a measured one (COD 1521864) in space group I4/mmm.", "DFT often gives a metal weak moments that the real one lacks, so this one's may not be real.", "In its magnetic order, a distortion strains the crystal by up to 0.6%, which is averaged out in the structure that is given."]}, "run_times": {"this_property": ["Our DFT code, r²SCAN single point with Bader charges (40 atoms, 144 k-points, spin-polarised): 2.7 min on 16 vCPUs (AMD EPYC)."]}}